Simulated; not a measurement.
{"formula": "Li2YPuS4", "space_group": "P2/m", "property": "electric field gradients and quadrupole couplings", "method": {"name": "r²SCAN", "program": "dft", "known_error": "In our tests on 74 crystals, none a known magnet or with a U, 83 quadrupole couplings lay typically 10% from the measured ones, but small ones can be far off, and in four salts with nearly degenerate d orbitals Fe's Mössbauer splittings were mostly 1.6 to 3 times too large."}, "notes": ["The gradients are for atoms at rest. Vzz is the tensor's principal value of largest size. A coupling is the size of eQVzz/h, for the isotope's tabulated quadrupole moment Q (Stone, IAEA, INDC(NDS)-0833, 2021). A site's number counts its element's sites in the structure's order.", "Spin–orbit coupling is left out, which can move the gradients at and beside Pu. In our tests it moved some heavy elements' by next to nothing, and Bi's in Bi₂Se₃ by over half.", "The gradients are those of the magnetic state, whose order, uneven filling of the orbitals or slight distortion can give a site a gradient or an asymmetry that the structure's symmetry forbids. Where it makes a site's atoms differ, the largest is given. An NQR line leaves out the hyperfine field of that order, which would split it.", "The remaining notes are on the crystal's structure and ground state.", "A partly filled 5f shell has several states in r²SCAN, and a calculation can end in one that is up to 0.1 eV per atom above the lowest, with another gap and another ranking of the magnetic orders.", "r²SCAN puts the filled 5f levels of plutonium too high and the empty ones too low, so the real gap may be much wider than r²SCAN's.", "r²SCAN can choose the wrong magnetic order, or give one to a crystal that really has none."], "caution": "Some of these results are doubtful; see the notes after them.", "structure": {"cell": {"a": 6.578, "b": 3.973, "c": 6.855, "beta": 110.44}, "sites": [["Li", "1a", 0, 0, 0], ["Li", "1f", 0, 0.5, 0.5], ["Y", "1e", 0.5, 0.5, 0], ["Pu", "1g", 0.5, 0, 0.5], ["S", "2m", 0.2497, 0, 0.7541], ["S", "2n", 0.2479, 0.5, 0.2443]], "relaxed_in": "r²SCAN", "starting_structure": "a calculated one from the Alexandria database"}, "values": {"sites": {"Li1": {"Vzz_1e21_V_per_m2": 0.022, "asymmetry": 0.17, "Vzz_axis": "at 59° to its shortest bond (to S)", "isotope": "7Li", "quadrupole_coupling_size_MHz": 0.021, "highest_NQR_line_MHz": 0.011}, "Li2": {"Vzz_1e21_V_per_m2": 0.031, "asymmetry": 0.07, "Vzz_axis": "at 60° to its shortest bond (to S)", "isotope": "7Li", "quadrupole_coupling_size_MHz": 0.03, "highest_NQR_line_MHz": 0.015}, "Y": {"Vzz_1e21_V_per_m2": 1.37, "asymmetry": 0.15}, "Pu": {"Vzz_1e21_V_per_m2": null}, "S1": {"Vzz_1e21_V_per_m2": 0.53, "asymmetry": 0.62, "isotope": "33S", "quadrupole_coupling_size_MHz": 0.883, "highest_NQR_line_MHz": 0.469}, "S2": {"Vzz_1e21_V_per_m2": -0.99, "asymmetry": 0.81, "isotope": "33S", "quadrupole_coupling_size_MHz": 1.66, "highest_NQR_line_MHz": 0.917}}}, "ground_state": {"method": "r²SCAN", "program": "dft", "energy_above_hull_meV_per_atom": 10, "magnetic_order": "ferromagnetic", "kind_of_order_is_decided_in_this_method": false}, "notes_on_the_results": {"notes": ["In 10²¹ V/m², Vzz comes out as +12.6 (asymmetry 0.08) at Pu. That isn't given as a value, since the f shell may be partly filled, and this calculation can't be relied on for which of its orbitals are filled.", "Where the asymmetry is near 1, Vzz's sign and axis say little.", "The remaining notes are on the crystal's structure and ground state.", "The ground state's moments on plutonium are the spins alone, without the orbital moments that spin–orbit coupling brings. The real moments on plutonium, and their order, may be quite different, or they may vanish.", "The magnetic order is undecided, since the lowest states are too close to rank with confidence.", "The gap depends on the order: in r²SCAN and on the same k-points, another state, with opposed spins and no net moment, has a gap that is 0.32 eV wider."]}, "run_times": {"this_property": ["r²SCAN single point with electric field gradients (8 atoms, 240 k-points, spin-polarised): 23 s on 16 vCPUs (Intel Xeon)."]}}